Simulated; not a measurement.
{"series": "ZrO2 with 2n Y on cation sites and n anion vacancies, in a cell of 32 formula units, as a (001) film at 0% strain", "what_changes": "the number n", "about": "These values are gathered from the members' own records, and the series may have further members that aren't given here. A pair of members is compared in the methods that have both. The methods disagree on it if two put it in opposite orders, each by more than any stated margin, and it's otherwise too close to tell if one is within that margin. Signs are counted likewise. A percentage is null where the mean size is within the margin. Agreement between methods doesn't show that they're right.", "quantities": [{"quantity": "the monoclinic (P2₁/c) phase's energy over that of the polar phase in the film's named orientation, in meV per formula unit"}, {"quantity": "the tetragonal (P4₂/nmc) phase's energy over that of the polar phase in the film's named orientation, in meV per formula unit"}, {"quantity": "the best-oriented polar phase's energy over that of the polar phase in the film's named orientation, in meV per formula unit"}, {"quantity": "the polar phase's gap, in eV", "methods_and_checks": ["DFT, from structures that the learned potential PET-MAD proposed. Each semilocal functional has its own relaxations, and any other method is a single point on those of r²SCAN+rVV10. A film is a bulk cell, strained from its own composition's stress-free polar phase. The gap counts a defect's level. The nearest checks against measurements follow. The HSE06 gap, against a film of Hf0.5Zr0.5O2: 6% too high on 1 value (mark 10%). This met our marks."], "agreement": {"margin": 0.03, "all methods": {"on_each_pair's_order": {"agree": 3, "disagree": 0}}, "r²SCAN against r²SCAN+rVV10": {"on_each_pair's_order": {"agree": 3, "disagree": 0}, "mean_difference": 0.0433, "mean_absolute_difference_as_percent_of_the_mean_size": 1.1}, "PBEsol against r²SCAN+rVV10": {"on_each_pair's_order": {"agree": 3, "disagree": 0}, "mean_difference": -0.447, "mean_absolute_difference_as_percent_of_the_mean_size": 11.2}, "LDA against r²SCAN+rVV10": {"on_each_pair's_order": {"agree": 3, "disagree": 0}, "mean_difference": -0.447, "mean_absolute_difference_as_percent_of_the_mean_size": 11.2}, "HSE06 against r²SCAN+rVV10": {"on_each_pair's_order": {"agree": 3, "disagree": 0}, "mean_difference": 1.11, "mean_absolute_difference_as_percent_of_the_mean_size": 27.7}}}, {"quantity": "the barrier to uniform reversal by the tetragonal structure, in meV per formula unit"}, {"quantity": "the barrier to uniform reversal across the cation planes, in meV per formula unit"}, {"quantity": "the barrier on the lowest free path found, in meV per formula unit"}, {"quantity": "the polarisation that reverses by the tetragonal structure, in μC/cm²", "methods_and_checks": ["DFT, from structures that the learned potential PET-MAD proposed. Each semilocal functional has its own relaxations, and any other method is a single point on those of r²SCAN+rVV10. A film is a bulk cell, strained from its own composition's stress-free polar phase. The nearest checks against measurements follow, for r²SCAN+rVV10. The polarisation by the tetragonal route, against spontaneous ones inferred from Y-doped HfO2 films: 12% off on 3 values (mark 20%). This met our marks. That polarisation, against √3 times the remanent one of (111) HfO2 films with Ce, Y or Zr: 2.1 times as large on 5 values (mark 20%); the changes are 46% off; 2 of 2 go the right way. This missed our marks. A remanent value counts only the part of a film that is polar and switches."], "agreement": {"margin": 0.3, "all methods": {"on_each_pair's_order": {"agree": 1, "disagree": 0}}, "r²SCAN against r²SCAN+rVV10": {"on_each_pair's_order": {"agree": 1, "disagree": 0}, "mean_difference": -1.9, "mean_absolute_difference_as_percent_of_the_mean_size": 3.7}, "PBEsol against r²SCAN+rVV10": {"on_each_pair's_order": {"agree": 1, "disagree": 0}, "mean_difference": 0.8, "mean_absolute_difference_as_percent_of_the_mean_size": 1.6}, "LDA against r²SCAN+rVV10": {"on_each_pair's_order": {"agree": 1, "disagree": 0}, "mean_difference": 2.45, "mean_absolute_difference_as_percent_of_the_mean_size": 4.8}}}, {"quantity": "the polarisation that reverses across the cation planes, in μC/cm²", "methods_and_checks": ["DFT, from structures that the learned potential PET-MAD proposed. Each semilocal functional has its own relaxations, and any other method is a single point on those of r²SCAN+rVV10. A film is a bulk cell, strained from its own composition's stress-free polar phase. The nearest checks against measurements follow, for r²SCAN+rVV10. The polarisation by the tetragonal route, against spontaneous ones inferred from Y-doped HfO2 films: 12% off on 3 values (mark 20%). This met our marks. That polarisation, against √3 times the remanent one of (111) HfO2 films with Ce, Y or Zr: 2.1 times as large on 5 values (mark 20%); the changes are 46% off; 2 of 2 go the right way. This missed our marks. A remanent value counts only the part of a film that is polar and switches."], "agreement": {"margin": 0.3, "all methods": {"on_each_pair's_order": {"agree": 0, "disagree": 0, "too_close_to_tell": 1}}, "r²SCAN against r²SCAN+rVV10": {"on_each_pair's_order": {"agree": 0, "disagree": 0, "too_close_to_tell": 1}, "mean_difference": 1.35, "mean_absolute_difference_as_percent_of_the_mean_size": 2.0}, "PBEsol against r²SCAN+rVV10": {"on_each_pair's_order": {"agree": 0, "disagree": 0, "too_close_to_tell": 1}, "mean_difference": -0.15, "mean_absolute_difference_as_percent_of_the_mean_size": 0.2}, "LDA against r²SCAN+rVV10": {"on_each_pair's_order": {"agree": 0, "disagree": 0, "too_close_to_tell": 1}, "mean_difference": -0.05, "mean_absolute_difference_as_percent_of_the_mean_size": 0.4}}}]}